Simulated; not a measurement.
{"material": "amorphous Al₀.₆La₀.₄O₁.₅ on GaN", "family": "amorphous insulators on GaN and silicon carbide", "design": {"channel": "GaN", "host": "Al", "guest": "La", "share": 0.4, "nitrogen": 0}, "what": "one periodic stack of amorphous Al₀.₆La₀.₄O₁.₅ and GaN(0001), with two interfaces", "formula": "Al28Ga120La18H18N120O78", "method": "Quenched from the melt with the learned potential PET-MAD, and partly relaxed in r²SCAN with the channel's inner planes held. The barriers use this stack's line-up, HSE06 edges for the channel, and dielectric-dependent PBE0 edges for the vibrating glass. The channel is two mirrored halves, whose backs are capped with hydrogen and face each other across a gap.", "check_against_measurements": {"summary": "Barriers for holes were compared with 18 photoemission values from three groups, mostly of simple oxides on GaN. A change of insulator within one group's values was 0.63 eV off, against 1.03 eV for predicting no change, but among the metal oxides alone it was hardly better than predicting no change. Barriers for electrons failed the same check (1.6 eV off, no better than no change), and oxynitrides, the interface's own dipole and the other properties are unchecked.", "properties": {"barrier for holes": {"bar": "missed, with an error in a change of 0.63 eV, where 0.5 was allowed and predicting no change gives 1.03", "least_change_taken_as_resolved": "0.65 eV"}}, "failed": {"barrier for electrons": "an error in a change of 1.63 eV, against a bar of 0.50 and 1.60 for predicting no change"}}, "known_limit": "Against 12 measured cases on GaN and SiC, ten of this method's conduction edges were within about 0.8 eV, as often high as low. MgO's was about 3 eV too low, and that of an oxide of Al and Ti 1.5 eV too high. So a change in the barrier for electrons between insulators was no better than predicting none.", "caveats": ["By our own rule, a cell is partly crystallised if its cations' strongest Bragg peak is over half a perfect crystal's. Glassy ones have 0.15 to 0.4 of it, and some lie between.", "The hybrid's gaps of these glasses can miss those of real films by about 2 eV either way. Silica's is 9.9 eV against a measured 8.9 (Afanas'ev and Stesmans, 2000), and MgO's barriers on GaN are 2.3 eV for holes and 0.1 for electrons, against a measured 1.2 and 2.8 (Supardan and colleagues, 2019)."], "against_photoemission": "This very pair wasn't compared. In the check's Al₂O₃ on GaN, the insulator's conduction edge over the channel's valence edge is 0.13 eV above the median of 3 series of measurements (whose values span 0.8 eV), and the barrier for holes is within 0.1 eV of the median of 2 series of measurements (whose values span 0.8 eV). In the check's Al₀.₆₄Ti₀.₃₆O₁.₆₈ on GaN, the insulator's conduction edge over the channel's valence edge is 1.55 eV above one group's measured value, and the barrier for holes is 0.66 eV above one group's measured value. This design may miss by another amount.", "quench_ps": 13.8, "partly_crystallised": false, "strongest_bragg_peak_of_the_cations": 0.185, "barriers_ev": {"electrons": 2.005, "holes": 1.165}, "r2scan_gap_at_one_k_point_ev": 2.421, "largest_force_left_ev_angstrom": 0.067, "structure_from_learned_potential": {"lattice_angstrom": [[9.567, 5.524, 0.0], [-9.567, 5.524, 0.0], [0.0, 0.0, 47.381]], "sites_fractional": [["Ga", 0.9937, 0.4956, 0.5911], ["Ga", 0.1673, 0.8299, 0.5943], ["Ga", 0.9922, 0.995, 0.5961], ["Ga", 0.1676, 0.3314, 0.5937], ["Ga", 0.3242, 0.6602, 0.5937], ["Ga", 0.3242, 0.1559, 0.592], ["Ga", 0.5004, 0.5016, 0.5932], ["Ga", 0.6642, 0.8414, 0.5941], ["Ga", 0.4949, 0.0009, 0.5882], ["Ga", 0.6626, 0.3297, 0.5919], ["Ga", 0.8311, 0.668, 0.5856], ["Ga", 0.8288, 0.163, 0.5892], ["N", 0.1608, 0.6625, 0.579], ["N", 0.324, 0.9922, 0.5768], ["N", 0.1583, 0.1602, 0.5796], ["N", 0.3342, 0.4997, 0.5793], ["N", 0.4916, 0.8278, 0.5788], ["N", 0.4941, 0.3297, 0.5801], ["N", 0.6656, 0.6726, 0.5791], ["N", 0.8311, 0.9972, 0.5783], ["N", 0.6641, 0.1688, 0.5763], ["N", 0.8285, 0.4988, 0.5778], ["N", 0.0023, 0.8329, 0.5801], ["N", 0.0001, 0.3321, 0.5789], ["Ga", 0.1668, 0.6671, 0.5377], ["Ga", 0.3316, 0.9989, 0.5366], ["Ga", 0.1648, 0.1656, 0.5383], ["Ga", 0.3331, 0.5, 0.538], ["Ga", 0.4987, 0.8316, 0.5376], ["Ga", 0.4989, 0.3325, 0.538], ["Ga", 0.6648, 0.6678, 0.5371], ["Ga", 0.8334, 0.9988, 0.5375], ["Ga", 0.6665, 0.1673, 0.5361], ["Ga", 0.8329, 0.4986, 0.5363], ["Ga", 0.0031, 0.836, 0.5376], ["Ga", 0.001, 0.3332, 0.5375], ["N", 0.0, 0.5, 0.5238], ["N", 0.1667, 0.8333, 0.5238], ["N", 0.0, 0.0, 0.5238], ["N", 0.1667, 0.3333, 0.5238], ["N", 0.3333, 0.6667, 0.5238], ["N", 0.3333, 0.1667, 0.5238], ["N", 0.5, 0.5, 0.5238], ["N", 0.6667, 0.8333, 0.5238], ["N", 0.5, 0.0, 0.5238], ["N", 0.6667, 0.3333, 0.5238], ["N", 0.8333, 0.6667, 0.5238], ["N", 0.8333, 0.1667, 0.5238], ["Ga", 0.0, 0.5, 0.4825], ["Ga", 0.1667, 0.8333, 0.4825], ["Ga", 0.0, 0.0, 0.4825], ["Ga", 0.1667, 0.3333, 0.4825], ["Ga", 0.3333, 0.6667, 0.4825], ["Ga", 0.3333, 0.1667, 0.4825], ["Ga", 0.5, 0.5, 0.4825], ["Ga", 0.6667, 0.8333, 0.4825], ["Ga", 0.5, 0.0, 0.4825], ["Ga", 0.6667, 0.3333, 0.4825], ["Ga", 0.8333, 0.6667, 0.4825], ["Ga", 0.8333, 0.1667, 0.4825], ["N", 0.1667, 0.6667, 0.469], ["N", 0.3333, 1.0, 0.469], ["N", 0.1667, 0.1667, 0.469], ["N", 0.3333, 0.5, 0.469], ["N", 0.5, 0.8333, 0.469], ["N", 0.5, 0.3333, 0.469], ["N", 0.6667, 0.6667, 0.469], ["N", 0.8333, 1.0, 0.469], ["N", 0.6667, 0.1667, 0.469], ["N", 0.8333, 0.5, 0.469], ["N", 0.0, 0.8333, 0.469], ["N", 1.0, 0.3333, 0.469], ["Ga", 0.1667, 0.6667, 0.4277], ["Ga", 0.3333, 1.0, 0.4277], ["Ga", 0.1667, 0.1667, 0.4277], ["Ga", 0.3333, 0.5, 0.4277], ["Ga", 0.5, 0.8333, 0.4277], ["Ga", 0.5, 0.3333, 0.4277], ["Ga", 0.6667, 0.6667, 0.4277], ["Ga", 0.8333, 1.0, 0.4277], ["Ga", 0.6667, 0.1667, 0.4277], ["Ga", 0.8333, 0.5, 0.4277], ["Ga", 0.0, 0.8333, 0.4277], ["Ga", 1.0, 0.3333, 0.4277], ["N", 0.0, 0.5, 0.4142], ["N", 0.1667, 0.8333, 0.4142], ["N", 0.0, 0.0, 0.4142], ["N", 0.1667, 0.3333, 0.4142], ["N", 0.3333, 0.6667, 0.4142], ["N", 0.3333, 0.1667, 0.4142], ["N", 0.5, 0.5, 0.4142], ["N", 0.6667, 0.8333, 0.4142], ["N", 0.5, 0.0, 0.4142], ["N", 0.6667, 0.3333, 0.4142], ["N", 0.8333, 0.6667, 0.4142], ["N", 0.8333, 0.1667, 0.4142], ["Ga", 0.0, 0.5, 0.3729], ["Ga", 0.1667, 0.8333, 0.3729], ["Ga", 0.0, 0.0, 0.3729], ["Ga", 0.1667, 0.3333, 0.3729], ["Ga", 0.3333, 0.6667, 0.3729], ["Ga", 0.3333, 0.1667, 0.3729], ["Ga", 0.5, 0.5, 0.3729], ["Ga", 0.6667, 0.8333, 0.3729], ["Ga", 0.5, 0.0, 0.3729], ["Ga", 0.6667, 0.3333, 0.3729], ["Ga", 0.8333, 0.6667, 0.3729], ["Ga", 0.8333, 0.1667, 0.3729], ["N", 0.1667, 0.6667, 0.3594], ["N", 0.3333, 1.0, 0.3594], ["N", 0.1667, 0.1667, 0.3594], ["N", 0.3333, 0.5, 0.3594], ["N", 0.5, 0.8333, 0.3594], ["N", 0.5, 0.3333, 0.3594], ["N", 0.6667, 0.6667, 0.3594], ["N", 0.8333, 1.0, 0.3594], ["N", 0.6667, 0.1667, 0.3594], ["N", 0.8333, 0.5, 0.3594], ["N", 0.0, 0.8333, 0.3594], ["N", 1.0, 0.3333, 0.3594], ["H", 0.3333, 1.0, 0.3379], ["H", 0.1667, 0.1667, 0.3379], ["H", 0.3333, 0.5, 0.3379], ["H", 0.5, 0.8333, 0.3379], ["H", 0.6667, 0.6667, 0.3379], ["H", 0.6667, 0.1667, 0.3379], ["H", 0.8333, 0.5, 0.3379], ["H", 0.0, 0.8333, 0.3379], ["H", 1.0, 0.3333, 0.3379], ["Ga", 0.0071, 0.5015, 0.998], ["Ga", 0.1669, 0.83, 0.0004], ["Ga", 0.0048, 0.0064, 0.999], ["Ga", 0.1747, 0.3401, 0.9982], ["Ga", 0.3336, 0.666, 0.0043], ["Ga", 0.3429, 0.1664, 0.9958], ["Ga", 0.5037, 0.5011, 0.9997], ["Ga", 0.6753, 0.84, 0.0014], ["Ga", 0.4986, 0.9948, 0.9986], ["Ga", 0.671, 0.3338, 0.9986], ["Ga", 0.8354, 0.6662, 0.0083], ["Ga", 0.8356, 0.1706, 0.0021], ["N", 0.1651, 0.6656, 0.0151], ["N", 0.3336, 0.999, 0.0125], ["N", 0.1763, 0.1707, 0.0108], ["N", 0.3392, 0.5008, 0.0145], ["N", 0.5056, 0.8347, 0.0139], ["N", 0.5035, 0.3336, 0.0123], ["N", 0.6695, 0.6695, 0.0142], ["N", 0.84, 0.0041, 0.0147], ["N", 0.663, 0.1639, 0.0132], ["N", 0.8397, 0.5005, 0.0134], ["N", 0.0022, 0.8371, 0.013], ["N", 0.0062, 0.3366, 0.0134], ["Ga", 0.1653, 0.666, 0.0555], ["Ga", 0.3341, 0.001, 0.0541], ["Ga", 0.1693, 0.1682, 0.0534], ["Ga", 0.3336, 0.499, 0.0552], ["Ga", 0.5011, 0.8347, 0.0552], ["Ga", 0.4998, 0.3325, 0.0539], ["Ga", 0.6647, 0.6667, 0.0559], ["Ga", 0.8347, 0.0008, 0.0553], ["Ga", 0.6654, 0.1658, 0.0545], ["Ga", 0.8343, 0.4973, 0.0554], ["Ga", 0.0026, 0.8364, 0.0555], ["Ga", 0.0018, 0.3344, 0.0545], ["N", 0.0, 0.5, 0.0683], ["N", 0.1667, 0.8333, 0.0683], ["N", 0.0, 0.0, 0.0683], ["N", 0.1667, 0.3333, 0.0683], ["N", 0.3333, 0.6667, 0.0683], ["N", 0.3333, 0.1667, 0.0683], ["N", 0.5, 0.5, 0.0683], ["N", 0.6667, 0.8333, 0.0683], ["N", 0.5, 0.0, 0.0683], ["N", 0.6667, 0.3333, 0.0683], ["N", 0.8333, 0.6667, 0.0683], ["N", 0.8333, 0.1667, 0.0683], ["Ga", 0.0, 0.5, 0.1096], ["Ga", 0.1667, 0.8333, 0.1096], ["Ga", 0.0, 0.0, 0.1096], ["Ga", 0.1667, 0.3333, 0.1096], ["Ga", 0.3333, 0.6667, 0.1096], ["Ga", 0.3333, 0.1667, 0.1096], ["Ga", 0.5, 0.5, 0.1096], ["Ga", 0.6667, 0.8333, 0.1096], ["Ga", 0.5, 0.0, 0.1096], ["Ga", 0.6667, 0.3333, 0.1096], ["Ga", 0.8333, 0.6667, 0.1096], ["Ga", 0.8333, 0.1667, 0.1096], ["N", 0.1667, 0.6667, 0.1231], ["N", 0.3333, 1.0, 0.1231], ["N", 0.1667, 0.1667, 0.1231], ["N", 0.3333, 0.5, 0.1231], ["N", 0.5, 0.8333, 0.1231], ["N", 0.5, 0.3333, 0.1231], ["N", 0.6667, 0.6667, 0.1231], ["N", 0.8333, 1.0, 0.1231], ["N", 0.6667, 0.1667, 0.1231], ["N", 0.8333, 0.5, 0.1231], ["N", 0.0, 0.8333, 0.1231], ["N", 1.0, 0.3333, 0.1231], ["Ga", 0.1667, 0.6667, 0.1644], ["Ga", 0.3333, 1.0, 0.1644], ["Ga", 0.1667, 0.1667, 0.1644], ["Ga", 0.3333, 0.5, 0.1644], ["Ga", 0.5, 0.8333, 0.1644], ["Ga", 0.5, 0.3333, 0.1644], ["Ga", 0.6667, 0.6667, 0.1644], ["Ga", 0.8333, 1.0, 0.1644], ["Ga", 0.6667, 0.1667, 0.1644], ["Ga", 0.8333, 0.5, 0.1644], ["Ga", 0.0, 0.8333, 0.1644], ["Ga", 1.0, 0.3333, 0.1644], ["N", 0.0, 0.5, 0.178], ["N", 0.1667, 0.8333, 0.178], ["N", 0.0, 0.0, 0.178], ["N", 0.1667, 0.3333, 0.178], ["N", 0.3333, 0.6667, 0.178], ["N", 0.3333, 0.1667, 0.178], ["N", 0.5, 0.5, 0.178], ["N", 0.6667, 0.8333, 0.178], ["N", 0.5, 0.0, 0.178], ["N", 0.6667, 0.3333, 0.178], ["N", 0.8333, 0.6667, 0.178], ["N", 0.8333, 0.1667, 0.178], ["Ga", 0.0, 0.5, 0.2193], ["Ga", 0.1667, 0.8333, 0.2193], ["Ga", 0.0, 0.0, 0.2193], ["Ga", 0.1667, 0.3333, 0.2193], ["Ga", 0.3333, 0.6667, 0.2193], ["Ga", 0.3333, 0.1667, 0.2193], ["Ga", 0.5, 0.5, 0.2193], ["Ga", 0.6667, 0.8333, 0.2193], ["Ga", 0.5, 0.0, 0.2193], ["Ga", 0.6667, 0.3333, 0.2193], ["Ga", 0.8333, 0.6667, 0.2193], ["Ga", 0.8333, 0.1667, 0.2193], ["N", 0.1667, 0.6667, 0.2328], ["N", 0.3333, 1.0, 0.2328], ["N", 0.1667, 0.1667, 0.2328], ["N", 0.3333, 0.5, 0.2328], ["N", 0.5, 0.8333, 0.2328], ["N", 0.5, 0.3333, 0.2328], ["N", 0.6667, 0.6667, 0.2328], ["N", 0.8333, 1.0, 0.2328], ["N", 0.6667, 0.1667, 0.2328], ["N", 0.8333, 0.5, 0.2328], ["N", 0.0, 0.8333, 0.2328], ["N", 1.0, 0.3333, 0.2328], ["H", 0.3333, 1.0, 0.2543], ["H", 0.1667, 0.1667, 0.2543], ["H", 0.3333, 0.5, 0.2543], ["H", 0.5, 0.8333, 0.2543], ["H", 0.6667, 0.6667, 0.2543], ["H", 0.6667, 0.1667, 0.2543], ["H", 0.8333, 0.5, 0.2543], ["H", 0.0, 0.8333, 0.2543], ["H", 1.0, 0.3333, 0.2543], ["O", 0.0243, 0.3009, 0.7992], ["O", 0.8564, 0.362, 0.8708], ["O", 0.4947, 0.0357, 0.6256], ["O", 0.9685, 0.3135, 0.6683], ["La", 0.3744, 0.3725, 0.8601], ["O", 0.9673, 0.7194, 0.7952], ["La", 0.4829, 0.691, 0.6614], ["Al", 0.2823, 0.1544, 0.6606], ["O", 0.0856, 0.5867, 0.6847], ["O", 0.5818, 0.1757, 0.9137], ["O", 0.4552, 0.9528, 0.9595], ["O", 0.286, 0.0136, 0.679], ["O", 0.2371, 0.3363, 0.7585], ["O", 0.2294, 0.5747, 0.782], ["Al", 0.6349, 0.6351, 0.8136], ["O", 0.2022, 0.3761, 0.9598], ["Al", 0.1316, 0.6244, 0.6476], ["La", 0.1882, 0.7661, 0.7739], ["O", 0.621, 0.0482, 0.7168], ["O", 0.9762, 0.4897, 0.6306], ["O", 0.3445, 0.2254, 0.8965], ["O", 0.2222, 0.1408, 0.7231], ["O", 0.5583, 0.8004, 0.886], ["Al", 0.1332, 0.3999, 0.7716], ["La", 0.6359, 0.157, 0.8644], ["O", 0.9828, 0.8857, 0.844], ["O", 0.5642, 0.1618, 0.8137], ["La", 0.9912, 0.7624, 0.9231], ["Al", 0.8197, 0.5925, 0.7766], ["La", 0.2558, 0.1403, 0.7767], ["O", 0.3919, 0.2878, 0.8139], ["O", 0.9944, 0.8713, 0.6906], ["O", 0.7937, 0.1592, 0.6267], ["Al", 0.6005, 0.4305, 0.6497], ["O", 0.5502, 0.5342, 0.631], ["O", 0.8102, 0.5189, 0.9116], ["Al", 0.6269, 0.0238, 0.646], ["O", 0.5289, 0.5273, 0.9615], ["O", 0.187, 0.8019, 0.6345], ["Al", 0.5345, 0.379, 0.7021], ["La", 0.8356, 0.5651, 0.8653], ["O", 0.0212, 0.4953, 0.959], ["O", 0.1174, 0.1968, 0.8659], ["O", 0.4852, 0.6148, 0.7975], ["O", 0.3093, 0.9179, 0.9153], ["O", 0.027, 0.0194, 0.7894], ["O", 0.3743, 0.1648, 0.9563], ["O", 0.1162, 0.1353, 0.6698], ["Al", 0.609, 0.6749, 0.8814], ["O", 0.4053, 0.9814, 0.8532], ["O", 0.9897, 0.0126, 0.9601], ["O", 0.7555, 0.1952, 0.7645], ["O", 0.9366, 0.9374, 0.6319], ["La", 0.1457, 0.198, 0.9226], ["O", 0.8675, 0.0804, 0.9146], ["Al", 0.2916, 0.7987, 0.9449], ["O", 0.2655, 0.6596, 0.9193], ["La", 0.316, 0.7521, 0.873], ["La", 0.846, 0.0706, 0.7944], ["O", 0.6978, 0.8603, 0.962], ["O", 0.6968, 0.3682, 0.6308], ["La", 0.5604, 0.6553, 0.7485], ["La", 0.2024, 0.9953, 0.8664], ["O", 0.6105, 0.6055, 0.8489], ["O", 0.0865, 0.3819, 0.9113], ["O", 0.0409, 0.3928, 0.74], ["Al", 0.0328, 0.4148, 0.7005], ["O", 0.4418, 0.3083, 0.6689], ["La", 0.0341, 0.3376, 0.8522], ["O", 0.2928, 0.0925, 0.6282], ["O", 0.4634, 0.893, 0.6665], ["O", 0.8304, 0.1603, 0.964], ["O", 0.8149, 0.105, 0.8417], ["O", 0.7785, 0.7386, 0.8943], ["O", 0.6764, 0.4982, 0.8011], ["O", 0.9015, 0.5143, 0.7598], ["O", 0.634, 0.8694, 0.6313], ["O", 0.5695, 0.7558, 0.7067], ["O", 0.2826, 0.6269, 0.6329], ["Al", 0.6076, 0.0342, 0.754], ["O", 0.3166, 0.6673, 0.966], ["Al", 0.8384, 0.0196, 0.9494], ["La", 0.5054, 0.6937, 0.9373], ["O", 0.2516, 0.9607, 0.8044], ["Al", 0.3441, 0.6267, 0.8115], ["Al", 0.3479, 0.9477, 0.6502], ["O", 0.4866, 0.5297, 0.9009], ["Al", 0.1658, 0.4988, 0.9411], ["O", 0.8429, 0.3589, 0.711], ["Al", 0.2586, 0.3183, 0.7221], ["Al", 0.4192, 0.9784, 0.8126], ["Al", 0.4335, 0.0671, 0.9347], ["Al", 0.8674, 0.3529, 0.7482], ["O", 0.1367, 0.8433, 0.7331], ["O", 0.1838, 0.38, 0.6961], ["O", 0.1497, 0.8019, 0.9619], ["Al", 0.1124, 0.2904, 0.6626], ["O", 0.6907, 0.9252, 0.7513], ["O", 0.567, 0.2654, 0.7202], ["La", 0.5608, 0.3858, 0.9281], ["O", 0.1978, 0.3366, 0.6312], ["O", 0.8151, 0.986, 0.6856], ["La", 0.8682, 0.9681, 0.8741], ["La", 0.8448, 0.3196, 0.9273], ["Al", 0.5633, 0.3198, 0.8178], ["Al", 0.6702, 0.2128, 0.7029], ["O", 0.7703, 0.7965, 0.8029], ["O", 0.4551, 0.9596, 0.7734], ["Al", 0.1642, 0.9719, 0.7076], ["O", 0.0562, 0.9687, 0.9029], ["O", 0.6848, 0.5081, 0.6825], ["Al", 0.9471, 0.9711, 0.6679], ["O", 0.3672, 0.7922, 0.8182], ["O", 0.2765, 0.5333, 0.8437], ["O", 0.7597, 0.6433, 0.7467], ["O", 0.6826, 0.1862, 0.6677], ["O", 0.081, 0.732, 0.8783], ["Al", 0.6909, 0.9343, 0.7118], ["La", 0.9089, 0.6457, 0.7092], ["Al", 0.9537, 0.8605, 0.8082], ["O", 0.4409, 0.4424, 0.7199], ["O", 0.6044, 0.3543, 0.854], ["O", 0.6981, 0.3527, 0.9612], ["Al", 0.8306, 0.3124, 0.6461]]}, "structure_after_r2scan": {"lattice_angstrom": [[9.567, 5.524, 0.0], [-9.567, 5.524, 0.0], [0.0, 0.0, 47.381]], "sites_fractional": [["Ga", 0.9929, 0.4949, 0.5911], ["Ga", 0.1671, 0.8293, 0.5943], ["Ga", 0.9909, 0.993, 0.5963], ["Ga", 0.1668, 0.3305, 0.5937], ["Ga", 0.3234, 0.6593, 0.5936], ["Ga", 0.323, 0.1546, 0.5921], ["Ga", 0.4997, 0.5005, 0.5931], ["Ga", 0.6635, 0.8407, 0.5942], ["Ga", 0.4945, 0.0004, 0.5884], ["Ga", 0.6622, 0.3292, 0.5919], ["Ga", 0.8305, 0.6675, 0.5863], ["Ga", 0.8284, 0.1623, 0.5894], ["N", 0.1602, 0.6617, 0.5789], ["N", 0.3238, 0.9916, 0.5768], ["N", 0.1575, 0.1592, 0.5797], ["N", 0.3334, 0.4989, 0.5793], ["N", 0.4911, 0.8273, 0.5788], ["N", 0.4934, 0.3287, 0.5801], ["N", 0.6649, 0.6719, 0.5791], ["N", 0.8306, 0.9965, 0.5784], ["N", 0.6636, 0.1681, 0.5764], ["N", 0.8279, 0.4985, 0.5778], ["N", 0.0019, 0.832, 0.5801], ["N", 0.9995, 0.3316, 0.5788], ["Ga", 0.1668, 0.667, 0.5378], ["Ga", 0.3316, 0.9988, 0.5367], ["Ga", 0.1646, 0.1654, 0.5385], ["Ga", 0.3331, 0.5, 0.5381], ["Ga", 0.4985, 0.8316, 0.5378], ["Ga", 0.4986, 0.3323, 0.5381], ["Ga", 0.6649, 0.6679, 0.5373], ["Ga", 0.8333, 0.9988, 0.5377], ["Ga", 0.6665, 0.1672, 0.5363], ["Ga", 0.8329, 0.4988, 0.5365], ["Ga", 0.0029, 0.8358, 0.5378], ["Ga", 0.0009, 0.3331, 0.5376], ["N", 0.0, 0.5, 0.5238], ["N", 0.1667, 0.8333, 0.5238], ["N", 0.0, 0.0, 0.5238], ["N", 0.1667, 0.3333, 0.5238], ["N", 0.3333, 0.6667, 0.5238], ["N", 0.3333, 0.1667, 0.5238], ["N", 0.5, 0.5, 0.5238], ["N", 0.6667, 0.8333, 0.5238], ["N", 0.5, 0.0, 0.5238], ["N", 0.6667, 0.3333, 0.5238], ["N", 0.8333, 0.6667, 0.5238], ["N", 0.8333, 0.1667, 0.5238], ["Ga", 0.0, 0.5, 0.4825], ["Ga", 0.1667, 0.8333, 0.4825], ["Ga", 0.0, 0.0, 0.4825], ["Ga", 0.1667, 0.3333, 0.4825], ["Ga", 0.3333, 0.6667, 0.4825], ["Ga", 0.3333, 0.1667, 0.4825], ["Ga", 0.5, 0.5, 0.4825], ["Ga", 0.6667, 0.8333, 0.4825], ["Ga", 0.5, 0.0, 0.4825], ["Ga", 0.6667, 0.3333, 0.4825], ["Ga", 0.8333, 0.6667, 0.4825], ["Ga", 0.8333, 0.1667, 0.4825], ["N", 0.1667, 0.6667, 0.469], ["N", 0.3333, 1.0, 0.469], ["N", 0.1667, 0.1667, 0.469], ["N", 0.3333, 0.5, 0.469], ["N", 0.5, 0.8333, 0.469], ["N", 0.5, 0.3333, 0.469], ["N", 0.6667, 0.6667, 0.469], ["N", 0.8333, 1.0, 0.469], ["N", 0.6667, 0.1667, 0.469], ["N", 0.8333, 0.5, 0.469], ["N", 0.0, 0.8333, 0.469], ["N", 1.0, 0.3333, 0.469], ["Ga", 0.1667, 0.6667, 0.4277], ["Ga", 0.3333, 1.0, 0.4277], ["Ga", 0.1667, 0.1667, 0.4277], ["Ga", 0.3333, 0.5, 0.4277], ["Ga", 0.5, 0.8333, 0.4277], ["Ga", 0.5, 0.3333, 0.4277], ["Ga", 0.6667, 0.6667, 0.4277], ["Ga", 0.8333, 1.0, 0.4277], ["Ga", 0.6667, 0.1667, 0.4277], ["Ga", 0.8333, 0.5, 0.4277], ["Ga", 0.0, 0.8333, 0.4277], ["Ga", 1.0, 0.3333, 0.4277], ["N", 0.0, 0.5, 0.4142], ["N", 0.1667, 0.8333, 0.4142], ["N", 0.0, 0.0, 0.4142], ["N", 0.1667, 0.3333, 0.4142], ["N", 0.3333, 0.6667, 0.4142], ["N", 0.3333, 0.1667, 0.4142], ["N", 0.5, 0.5, 0.4142], ["N", 0.6667, 0.8333, 0.4142], ["N", 0.5, 0.0, 0.4142], ["N", 0.6667, 0.3333, 0.4142], ["N", 0.8333, 0.6667, 0.4142], ["N", 0.8333, 0.1667, 0.4142], ["Ga", 0.0, 0.5, 0.3729], ["Ga", 0.1667, 0.8333, 0.3729], ["Ga", 0.0, 0.0, 0.3729], ["Ga", 0.1667, 0.3333, 0.3729], ["Ga", 0.3333, 0.6667, 0.3729], ["Ga", 0.3333, 0.1667, 0.3729], ["Ga", 0.5, 0.5, 0.3729], ["Ga", 0.6667, 0.8333, 0.3729], ["Ga", 0.5, 0.0, 0.3729], ["Ga", 0.6667, 0.3333, 0.3729], ["Ga", 0.8333, 0.6667, 0.3729], ["Ga", 0.8333, 0.1667, 0.3729], ["N", 0.1667, 0.6667, 0.3594], ["N", 0.3333, 1.0, 0.3594], ["N", 0.1667, 0.1667, 0.3594], ["N", 0.3333, 0.5, 0.3594], ["N", 0.5, 0.8333, 0.3594], ["N", 0.5, 0.3333, 0.3594], ["N", 0.6667, 0.6667, 0.3594], ["N", 0.8333, 1.0, 0.3594], ["N", 0.6667, 0.1667, 0.3594], ["N", 0.8333, 0.5, 0.3594], ["N", 0.0, 0.8333, 0.3594], ["N", 1.0, 0.3333, 0.3594], ["H", 0.3333, 1.0, 0.3379], ["H", 0.1667, 0.1667, 0.3379], ["H", 0.3333, 0.5, 0.3379], ["H", 0.5, 0.8333, 0.3379], ["H", 0.6667, 0.6667, 0.3379], ["H", 0.6667, 0.1667, 0.3379], ["H", 0.8333, 0.5, 0.3379], ["H", 0.0, 0.8333, 0.3379], ["H", 1.0, 0.3333, 0.3379], ["Ga", 0.0082, 0.5034, 0.9981], ["Ga", 0.168, 0.8316, 0.0003], ["Ga", 0.0062, 0.0089, 0.9988], ["Ga", 0.1756, 0.3415, 0.9983], ["Ga", 0.3349, 0.6675, 0.004], ["Ga", 0.3449, 0.1683, 0.9958], ["Ga", 0.5046, 0.5033, 0.9994], ["Ga", 0.6769, 0.8425, 0.0012], ["Ga", 0.4997, 0.9964, 0.9985], ["Ga", 0.6719, 0.3358, 0.9985], ["Ga", 0.8362, 0.6678, 0.0076], ["Ga", 0.8366, 0.1728, 0.002], ["N", 0.1667, 0.6675, 0.0151], ["N", 0.335, 0.0004, 0.0127], ["N", 0.1779, 0.1725, 0.011], ["N", 0.3402, 0.5025, 0.0146], ["N", 0.5069, 0.8365, 0.0139], ["N", 0.5047, 0.3361, 0.0124], ["N", 0.671, 0.6717, 0.0141], ["N", 0.8413, 0.0064, 0.0148], ["N", 0.6639, 0.1655, 0.0132], ["N", 0.841, 0.5026, 0.0135], ["N", 0.0033, 0.839, 0.0129], ["N", 0.0072, 0.3383, 0.0135], ["Ga", 0.1655, 0.6661, 0.0553], ["Ga", 0.3342, 0.0012, 0.0539], ["Ga", 0.1696, 0.1686, 0.0532], ["Ga", 0.3337, 0.4992, 0.055], ["Ga", 0.5012, 0.8349, 0.0549], ["Ga", 0.4999, 0.3328, 0.0537], ["Ga", 0.6649, 0.6669, 0.0556], ["Ga", 0.8348, 0.0011, 0.0552], ["Ga", 0.6653, 0.1659, 0.0543], ["Ga", 0.8345, 0.4979, 0.0551], ["Ga", 0.0025, 0.8364, 0.0552], ["Ga", 0.002, 0.3346, 0.0544], ["N", 0.0, 0.5, 0.0683], ["N", 0.1667, 0.8333, 0.0683], ["N", 0.0, 0.0, 0.0683], ["N", 0.1667, 0.3333, 0.0683], ["N", 0.3333, 0.6667, 0.0683], ["N", 0.3333, 0.1667, 0.0683], ["N", 0.5, 0.5, 0.0683], ["N", 0.6667, 0.8333, 0.0683], ["N", 0.5, 0.0, 0.0683], ["N", 0.6667, 0.3333, 0.0683], ["N", 0.8333, 0.6667, 0.0683], ["N", 0.8333, 0.1667, 0.0683], ["Ga", 0.0, 0.5, 0.1096], ["Ga", 0.1667, 0.8333, 0.1096], ["Ga", 0.0, 0.0, 0.1096], ["Ga", 0.1667, 0.3333, 0.1096], ["Ga", 0.3333, 0.6667, 0.1096], ["Ga", 0.3333, 0.1667, 0.1096], ["Ga", 0.5, 0.5, 0.1096], ["Ga", 0.6667, 0.8333, 0.1096], ["Ga", 0.5, 0.0, 0.1096], ["Ga", 0.6667, 0.3333, 0.1096], ["Ga", 0.8333, 0.6667, 0.1096], ["Ga", 0.8333, 0.1667, 0.1096], ["N", 0.1667, 0.6667, 0.1231], ["N", 0.3333, 1.0, 0.1231], ["N", 0.1667, 0.1667, 0.1231], ["N", 0.3333, 0.5, 0.1231], ["N", 0.5, 0.8333, 0.1231], ["N", 0.5, 0.3333, 0.1231], ["N", 0.6667, 0.6667, 0.1231], ["N", 0.8333, 1.0, 0.1231], ["N", 0.6667, 0.1667, 0.1231], ["N", 0.8333, 0.5, 0.1231], ["N", 0.0, 0.8333, 0.1231], ["N", 1.0, 0.3333, 0.1231], ["Ga", 0.1667, 0.6667, 0.1644], ["Ga", 0.3333, 1.0, 0.1644], ["Ga", 0.1667, 0.1667, 0.1644], ["Ga", 0.3333, 0.5, 0.1644], ["Ga", 0.5, 0.8333, 0.1644], ["Ga", 0.5, 0.3333, 0.1644], ["Ga", 0.6667, 0.6667, 0.1644], ["Ga", 0.8333, 1.0, 0.1644], ["Ga", 0.6667, 0.1667, 0.1644], ["Ga", 0.8333, 0.5, 0.1644], ["Ga", 0.0, 0.8333, 0.1644], ["Ga", 1.0, 0.3333, 0.1644], ["N", 0.0, 0.5, 0.178], ["N", 0.1667, 0.8333, 0.178], ["N", 0.0, 0.0, 0.178], ["N", 0.1667, 0.3333, 0.178], ["N", 0.3333, 0.6667, 0.178], ["N", 0.3333, 0.1667, 0.178], ["N", 0.5, 0.5, 0.178], ["N", 0.6667, 0.8333, 0.178], ["N", 0.5, 0.0, 0.178], ["N", 0.6667, 0.3333, 0.178], ["N", 0.8333, 0.6667, 0.178], ["N", 0.8333, 0.1667, 0.178], ["Ga", 0.0, 0.5, 0.2193], ["Ga", 0.1667, 0.8333, 0.2193], ["Ga", 0.0, 0.0, 0.2193], ["Ga", 0.1667, 0.3333, 0.2193], ["Ga", 0.3333, 0.6667, 0.2193], ["Ga", 0.3333, 0.1667, 0.2193], ["Ga", 0.5, 0.5, 0.2193], ["Ga", 0.6667, 0.8333, 0.2193], ["Ga", 0.5, 0.0, 0.2193], ["Ga", 0.6667, 0.3333, 0.2193], ["Ga", 0.8333, 0.6667, 0.2193], ["Ga", 0.8333, 0.1667, 0.2193], ["N", 0.1667, 0.6667, 0.2328], ["N", 0.3333, 1.0, 0.2328], ["N", 0.1667, 0.1667, 0.2328], ["N", 0.3333, 0.5, 0.2328], ["N", 0.5, 0.8333, 0.2328], ["N", 0.5, 0.3333, 0.2328], ["N", 0.6667, 0.6667, 0.2328], ["N", 0.8333, 1.0, 0.2328], ["N", 0.6667, 0.1667, 0.2328], ["N", 0.8333, 0.5, 0.2328], ["N", 0.0, 0.8333, 0.2328], ["N", 1.0, 0.3333, 0.2328], ["H", 0.3333, 1.0, 0.2543], ["H", 0.1667, 0.1667, 0.2543], ["H", 0.3333, 0.5, 0.2543], ["H", 0.5, 0.8333, 0.2543], ["H", 0.6667, 0.6667, 0.2543], ["H", 0.6667, 0.1667, 0.2543], ["H", 0.8333, 0.5, 0.2543], ["H", 0.0, 0.8333, 0.2543], ["H", 1.0, 0.3333, 0.2543], ["O", 0.0227, 0.3033, 0.7981], ["O", 0.8615, 0.3701, 0.8698], ["O", 0.4925, 0.0332, 0.6257], ["O", 0.9656, 0.3112, 0.6683], ["La", 0.3773, 0.3794, 0.86], ["O", 0.968, 0.7222, 0.7951], ["La", 0.4819, 0.6894, 0.6614], ["Al", 0.279, 0.1509, 0.6606], ["O", 0.0853, 0.5847, 0.6843], ["O", 0.5856, 0.1793, 0.9139], ["O", 0.4572, 0.9552, 0.9597], ["O", 0.2832, 0.0107, 0.679], ["O", 0.2401, 0.3408, 0.7581], ["O", 0.2325, 0.5777, 0.7815], ["Al", 0.6386, 0.6416, 0.8137], ["O", 0.2035, 0.3785, 0.9602], ["Al", 0.1303, 0.6222, 0.6476], ["La", 0.1904, 0.7702, 0.7743], ["O", 0.618, 0.0461, 0.7167], ["O", 0.9748, 0.4878, 0.6305], ["O", 0.3487, 0.2325, 0.8967], ["O", 0.22, 0.1388, 0.7232], ["O", 0.5602, 0.8043, 0.8864], ["Al", 0.1341, 0.4029, 0.7709], ["La", 0.6397, 0.1631, 0.8639], ["O", 0.9869, 0.8894, 0.844], ["O", 0.5656, 0.1667, 0.8139], ["La", 0.9965, 0.7682, 0.9226], ["Al", 0.8208, 0.5952, 0.7766], ["La", 0.2581, 0.1444, 0.7772], ["O", 0.3958, 0.2943, 0.814], ["O", 0.9939, 0.8703, 0.6907], ["O", 0.7916, 0.1576, 0.6267], ["Al", 0.5982, 0.4273, 0.6497], ["O", 0.5483, 0.5314, 0.6309], ["O", 0.8136, 0.5245, 0.9116], ["Al", 0.6246, 0.0222, 0.6463], ["O", 0.5322, 0.533, 0.9615], ["O", 0.1857, 0.7997, 0.6343], ["Al", 0.5318, 0.3751, 0.7018], ["La", 0.8401, 0.5722, 0.8649], ["O", 0.0238, 0.4984, 0.9594], ["O", 0.1213, 0.2047, 0.8657], ["O", 0.4887, 0.6209, 0.7977], ["O", 0.3116, 0.9223, 0.9157], ["O", 0.0286, 0.023, 0.7892], ["O", 0.3801, 0.1683, 0.9568], ["O", 0.1129, 0.1324, 0.6696], ["Al", 0.6128, 0.6805, 0.8814], ["O", 0.4093, 0.9842, 0.8531], ["O", 0.992, 0.0177, 0.9602], ["O", 0.7539, 0.1945, 0.7639], ["O", 0.9334, 0.9331, 0.632], ["La", 0.1465, 0.204, 0.9216], ["O", 0.8696, 0.0845, 0.9143], ["Al", 0.2934, 0.8021, 0.9447], ["O", 0.2687, 0.6641, 0.9193], ["La", 0.3181, 0.754, 0.8726], ["La", 0.8433, 0.0694, 0.7938], ["O", 0.7003, 0.8657, 0.962], ["O", 0.6957, 0.3665, 0.6307], ["La", 0.5517, 0.647, 0.7484], ["La", 0.2069, 0.0015, 0.8659], ["O", 0.6131, 0.6116, 0.849], ["O", 0.0889, 0.3872, 0.9119], ["O", 0.0402, 0.3945, 0.7397], ["Al", 0.0306, 0.4136, 0.7004], ["O", 0.4394, 0.3043, 0.6686], ["La", 0.0334, 0.3395, 0.8502], ["O", 0.2903, 0.0898, 0.6281], ["O", 0.4612, 0.8913, 0.6667], ["O", 0.8327, 0.1645, 0.964], ["O", 0.8156, 0.1085, 0.8415], ["O", 0.7814, 0.7438, 0.8945], ["O", 0.6796, 0.5042, 0.8015], ["O", 0.8999, 0.5151, 0.7595], ["O", 0.6328, 0.8688, 0.6313], ["O", 0.5633, 0.7528, 0.7069], ["O", 0.2813, 0.6251, 0.6327], ["Al", 0.6034, 0.0341, 0.7538], ["O", 0.3183, 0.6692, 0.9659], ["Al", 0.8412, 0.0246, 0.9491], ["La", 0.509, 0.7003, 0.9367], ["O", 0.2512, 0.9647, 0.8055], ["Al", 0.3462, 0.6313, 0.811], ["Al", 0.3458, 0.9459, 0.6503], ["O", 0.491, 0.5356, 0.9009], ["Al", 0.1696, 0.5035, 0.9415], ["O", 0.8412, 0.3578, 0.7107], ["Al", 0.2562, 0.3156, 0.7219], ["Al", 0.4203, 0.9829, 0.8128], ["Al", 0.4371, 0.0709, 0.9347], ["Al", 0.8665, 0.3536, 0.7481], ["O", 0.1353, 0.8415, 0.7331], ["O", 0.1803, 0.3765, 0.6961], ["O", 0.151, 0.8036, 0.962], ["Al", 0.1093, 0.2879, 0.6627], ["O", 0.6828, 0.9212, 0.7517], ["O", 0.5659, 0.2641, 0.7203], ["La", 0.5641, 0.3904, 0.9277], ["O", 0.1936, 0.3333, 0.6312], ["O", 0.8113, 0.9801, 0.6861], ["La", 0.8711, 0.972, 0.8736], ["La", 0.8492, 0.3258, 0.927], ["Al", 0.5667, 0.3258, 0.8179], ["Al", 0.6686, 0.2113, 0.7029], ["O", 0.7745, 0.8042, 0.8042], ["O", 0.4516, 0.966, 0.7734], ["Al", 0.1627, 0.9698, 0.7079], ["O", 0.0592, 0.9745, 0.9026], ["O", 0.6824, 0.5038, 0.6824], ["Al", 0.9446, 0.9683, 0.6681], ["O", 0.3679, 0.796, 0.8176], ["O", 0.2778, 0.5389, 0.8432], ["O", 0.7581, 0.6447, 0.747], ["O", 0.6802, 0.1841, 0.6677], ["O", 0.0855, 0.7362, 0.8783], ["Al", 0.6861, 0.9307, 0.7123], ["La", 0.9064, 0.6452, 0.7096], ["Al", 0.9572, 0.8648, 0.8082], ["O", 0.4379, 0.4391, 0.7189], ["O", 0.6067, 0.3596, 0.8541], ["O", 0.7007, 0.3575, 0.9614], ["Al", 0.8287, 0.3101, 0.6463]]}, "definitions": "The barrier for holes is the channel's valence edge less the insulator's, and that for electrons is the insulator's conduction edge less the channel's. By our own rule, the glass's valence edge passes over one filled level for every 20 anions, which in oxides usually puts it 0.2 to 0.7 eV under the highest, and with nitrogen can put it further. Its conduction edge passes over up to as many empty levels that are spread over fewer than ten atoms.", "run_times": ["r²SCAN and HSE06 on the channel's crystal (4 atoms): 11 s on 16 vCPUs (Intel Xeon).", "melt, quench and vibrations of the glass with PET-MAD, 6 runs (105 atoms): 1,071 to 1,302 s each on 4 vCPUs (Intel Xeon).", "r²SCAN relaxation of the glass in the DFT code, 6 runs (105 atoms): 210 to 512 s each on 16 vCPUs (AMD EPYC, Intel Xeon).", "levels of the glass in the DFT code, once with HSE06 and twice with dielectric-dependent PBE0, 6 runs (105 atoms): 208 to 375 s each on 16 vCPUs (AMD EPYC).", "melt and quench of the insulator on the channel with PET-MAD, 10 runs (292 atoms): 674 to 2,848 s each on 16 vCPUs (AMD EPYC, Intel Xeon).", "r²SCAN relaxation of the stack in the DFT code, 10 runs (382 atoms): 507 to 1,416 s each on 16 vCPUs (AMD EPYC, Intel Xeon)."]}